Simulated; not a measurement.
{"material": "amorphous Ge₂₂In₁₄S₅₈Se₆", "family": "infrared chalcogenide glasses", "design": {"base": "S", "second": "Se", "second_percent": 6, "third": "Ge", "third_percent": 22, "fourth": "In", "fourth_percent": 14}, "nominal_atomic_percent": {"Ge": 22.0, "In": 14.0, "S": 58.0, "Se": 6.0}, "method": "One cell of this glass, which learned potentials quenched from the melt and DFT then relaxed. One cell's values scatter about the glass's. The melts were cooled under a load, which was chosen to bring six trial glasses near their measured densities. So fast a quench leaves more disorder than a real glass has, and the composition may really crystallise or unmix. VASP then calculated the cells in r²SCAN+rVV10 at one k-point, without spin. A cell counts as relaxed if no force is over 0.15 eV/Å. A learned potential proposes how the ions follow a strain or a field, and directions in which it slides are pinned. That can leave one cell's modulus a fifth too high. The moduli are Voigt's averages, an upper bound. Neighbours are counted within 0.4 Å of the sum of their covalent radii but not across four-membered rings, and their means are over the atoms. The mean bond length averages each kind of bond's median. The formation energy is from the elements' crystals and molecules, whose runs had their own cutoff and k-meshes, with no correction. The electrons' responses are plain r²SCAN's. The spectrum is of independent electrons on a finer mesh, with the empty bands raised by HSE06's shift. Tauc's line is fitted where α is 100,000 to 400,000 per cm. The index is at 1550 nm, from that spectrum alone. The index leaves out the defects' absorption, below the Tauc gap or under 0.25 eV in r²SCAN. A nearly gapless cell's index can be a fifth from the others'.", "check_against_measurements": {"summary": "Against measurements on chalcogenide films and glasses, this method's mean error, and its root-mean-square error in a change, were: density 3% low and 4% (32 cases, and 1 with no value); Young's modulus 14% low and 20% (32 cases); index 7% high and 11% (18 cases); dielectric constant κ 4% high and 24% (8 cases, and 2 with no value); Tauc gap 22% low and 29% (27 cases). Over amorphous materials of all sorts, they were 1% high and 2% for 50 bond lengths, and 1% high and 13% for 53 coordination numbers. Between like materials the Tauc gap did no better than predicting no change. There were too few cases to judge dielectric constant κ. No formation energy or thermal conductivity was compared.", "properties": {"density": {"bar": "met", "least_change_taken_as_resolved": "10%"}, "Young's modulus": {"bar": "missed, with an error in a change of 20%, against a bar of 13% and 44% for predicting no change", "least_change_taken_as_resolved": "22%"}, "refractive index": {"bar": "missed, with an error in a change of 11%, against a bar of 3.5% and 22% for predicting no change", "least_change_taken_as_resolved": "13%"}, "mean bond length": {"bar": "missed, with an error in a change of 2.7% among films, against a bar of 2% and 22% for predicting no change", "least_change_taken_as_resolved": "4%"}, "mean coordination number": {"bar": "missed, with an error in a change of 13% (15% among films), against a bar of 10% and 69% for predicting no change", "least_change_taken_as_resolved": "17%"}}, "failed": {"Tauc gap, between like materials": "an error in a change of 29%, against a bar of 9% and 24% for predicting no change"}}, "atoms_in_the_cell": {"Ge": 22, "In": 14, "S": 58, "Se": 6}, "density_g_per_cm3": 3.576, "youngs_modulus_gpa": 29.359, "mean_coordination": 2.9, "mean_bond_length_angstrom": 2.365, "formation_energy_ev_per_atom": -0.382, "bulk_modulus_gpa": 21.772, "shear_modulus_gpa": 11.511, "failures": [], "structure_from_the_learned_potential": {"cubic_cell_side_angstrom": 13.65, "positions_angstrom": {"Ge": [[0.665, 12.368, 5.486], [11.085, 10.543, 1.402], [4.412, 13.443, 0.342], [2.984, 4.678, 5.46], [2.326, 8.019, 5.559], [13.6, 0.802, 2.553], [3.101, 2.938, 12.628], [13.61, 9.499, 3.575], [8.701, 8.07, 10.038], [5.556, 10.636, 2.05], [2.143, 11.917, 8.918], [5.559, 0.881, 6.667], [8.433, 7.945, 6.382], [13.028, 3.227, 0.186], [12.664, 13.226, 9.666], [4.226, 13.473, 11.155], [11.828, 13.51, 13.228], [7.422, 5.538, 12.232], [2.01, 2.081, 6.212], [7.131, 11.451, 5.085], [4.088, 6.101, 11.301], [6.41, 5.207, 5.047]], "In": [[12.763, 7.739, 0.862], [8.724, 1.236, 8.601], [10.041, 4.79, 4.319], [6.209, 9.002, 12.762], [9.742, 5.117, 7.639], [11.645, 1.622, 5.559], [0.324, 5.746, 11.458], [2.556, 9.715, 12.388], [8.848, 8.229, 1.612], [2.151, 8.051, 8.621], [9.878, 11.18, 8.79], [7.794, 4.179, 1.796], [11.376, 3.376, 10.568], [8.137, 1.136, 4.394]], "S": [[11.751, 4.024, 5.931], [6.026, 13.339, 12.471], [8.162, 4.055, 5.854], [2.142, 9.658, 3.984], [10.435, 6.997, 6.101], [0.851, 3.091, 12.076], [7.027, 7.36, 4.763], [5.994, 5.333, 10.492], [9.119, 3.632, 9.533], [9.401, 2.608, 2.852], [8.66, 10.183, 6.387], [9.597, 0.522, 6.364], [7.648, 6.992, 8.272], [0.132, 3.082, 2.238], [1.19, 0.075, 9.768], [4.338, 12.081, 9.464], [0.534, 7.643, 6.796], [2.404, 5.775, 9.877], [8.235, 12.468, 3.529], [10.585, 8.871, 9.293], [0.189, 0.085, 0.445], [7.727, 3.548, 13.076], [12.953, 7.408, 3.272], [2.779, 12.501, 12.671], [2.178, 11.303, 6.774], [5.558, 10.091, 4.194], [0.165, 0.722, 6.556], [3.683, 5.037, 13.227], [11.196, 2.086, 12.98], [3.407, 0.858, 7.362], [12.023, 12.15, 11.517], [1.509, 4.081, 7.056], [6.779, 6.884, 0.272], [10.243, 12.537, 0.793], [10.699, 8.91, 13.51], [5.736, 4.702, 3.011], [13.357, 10.47, 1.505], [3.969, 8.411, 7.008], [5.773, 1.645, 4.647], [6.287, 12.391, 6.9], [11.69, 0.355, 3.443], [2.727, 2.796, 4.251], [4.164, 9.368, 0.806], [9.623, 5.91, 2.167], [12.224, 11.786, 8.096], [3.896, 2.044, 10.75], [9.307, 6.441, 11.448], [4.89, 4.809, 6.607], [10.11, 9.732, 3.182], [7.505, 9.732, 10.792], [4.922, 12.739, 2.319], [11.67, 1.439, 9.085], [2.695, 6.36, 4.095], [7.443, 10.385, 0.873], [1.036, 7.707, 12.936], [6.396, 2.025, 8.321], [12.471, 5.317, 9.579], [4.308, 8.338, 11.137]], "Se": [[3.547, 1.89, 1.021], [1.137, 10.048, 10.112], [12.464, 10.894, 5.103], [1.759, 13.224, 3.532], [8.527, 12.846, 10.1], [12.033, 5.315, 13.365]]}}, "structure_relaxed_by_dft": {"cubic_cell_side_angstrom": 13.701, "positions_angstrom": {"Ge": [[0.684, 12.36, 5.506], [10.997, 10.439, 1.508], [4.613, 13.697, 0.272], [3.051, 4.617, 5.412], [2.33, 7.925, 5.499], [13.677, 0.654, 2.505], [3.225, 2.993, 12.61], [13.585, 9.392, 3.648], [8.544, 8.207, 10.094], [5.672, 10.806, 2.127], [2.095, 11.854, 8.968], [5.663, 0.886, 6.762], [8.407, 7.982, 6.541], [13.043, 2.92, 0.034], [12.645, 13.252, 9.757], [4.327, 0.002, 11.107], [11.866, 13.279, 13.31], [7.389, 5.662, 12.308], [2.114, 2.003, 6.215], [7.255, 11.58, 5.182], [4.019, 6.286, 11.341], [6.519, 5.22, 5.072]], "In": [[12.682, 7.746, 0.854], [8.871, 1.347, 8.674], [9.998, 4.936, 4.377], [5.957, 9.14, 12.892], [10.698, 5.105, 7.736], [11.793, 1.674, 5.491], [0.401, 5.543, 11.462], [1.889, 10.108, 12.872], [8.684, 8.24, 1.636], [2.117, 8.062, 8.581], [9.811, 11.247, 8.749], [7.885, 4.191, 1.772], [11.241, 3.534, 10.807], [8.223, 1.286, 4.507]], "S": [[12.012, 4.132, 5.684], [6.176, 13.524, 12.377], [8.238, 4.124, 5.957], [2.081, 9.581, 3.951], [10.451, 7.076, 6.18], [0.91, 2.9, 12.053], [7.106, 7.406, 4.803], [5.963, 5.523, 10.573], [9.219, 3.848, 9.357], [9.517, 2.664, 2.887], [8.802, 10.238, 6.383], [9.752, 0.631, 6.419], [7.376, 7.277, 8.359], [0.18, 2.917, 2.076], [1.152, 13.69, 9.793], [4.303, 12.13, 9.538], [0.546, 7.467, 6.703], [2.441, 5.778, 9.828], [8.38, 12.608, 3.65], [10.483, 8.941, 9.375], [0.2, 13.48, 0.451], [7.76, 3.634, 13.064], [12.911, 7.301, 3.294], [2.887, 13.048, 12.69], [2.224, 11.33, 6.762], [5.643, 10.296, 4.297], [0.215, 0.688, 6.564], [3.5, 5.144, 13.201], [11.213, 1.728, 13.108], [3.483, 0.752, 7.378], [12.082, 11.989, 11.535], [1.61, 4.006, 7.048], [6.674, 6.958, 0.304], [10.254, 12.442, 0.87], [10.589, 8.876, 13.602], [5.825, 4.72, 3.035], [13.289, 10.328, 1.561], [3.956, 8.37, 6.937], [5.812, 1.637, 4.726], [6.52, 12.505, 7.055], [11.759, 0.284, 3.436], [2.772, 2.713, 4.225], [4.202, 9.628, 1.014], [9.689, 5.969, 2.132], [12.148, 11.961, 8.064], [4.044, 2.243, 10.674], [9.255, 6.564, 11.48], [4.932, 4.823, 6.586], [10.052, 9.627, 3.294], [7.447, 9.865, 11.007], [5.147, 12.982, 2.258], [11.734, 1.52, 9.347], [2.735, 6.282, 4.017], [7.509, 10.465, 0.898], [0.751, 7.533, 12.882], [6.472, 2.074, 8.405], [12.644, 5.123, 9.414], [3.956, 8.465, 11.422]], "Se": [[3.937, 2.165, 0.977], [1.047, 9.992, 9.971], [12.497, 10.876, 5.149], [1.789, 13.177, 3.533], [8.62, 12.972, 10.169], [11.853, 4.887, 13.105]]}}, "run_times": ["melt and quench on a learned NEP in LAMMPS, and an anneal on PET-MAD-S 1.6, 6 runs (100 atoms): 840 to 1,149 s each on 4 vCPUs (Intel Xeon).", "r²SCAN+rVV10 relaxation in VASP, 6 runs (100 atoms): 247 to 1,306 s each on 16 vCPUs (AMD EPYC, Intel Xeon).", "r²SCAN response to a field in VASP, 4 runs (100 atoms): 1,558 to 1,965 s each on 16 vCPUs (AMD EPYC, Intel Xeon).", "r²SCAN+rVV10 force constants in VASP, 4 runs (100 atoms): 613 to 1,345 s each on 16 vCPUs (AMD EPYC, Intel Xeon).", "r²SCAN+rVV10 elastic constants in VASP, 6 runs (100 atoms): 723 to 2,601 s each on 16 vCPUs (AMD EPYC, Intel Xeon).", "HSE06 levels in VASP, 4 runs (100 atoms): 135 to 199 s each on 16 vCPUs (AMD EPYC, Intel Xeon).", "r²SCAN optical spectrum in VASP, 4 runs (100 atoms): 412 to 691 s each on 16 vCPUs (AMD EPYC, Intel Xeon)."]}